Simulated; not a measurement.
{"material": "amorphous SiO₂/largely crystalline HfO₂ with an oxide layer of 50% Mg and 50% Nb, at 10.9×10¹⁴ cations/cm²", "family": "thinner and thicker dipole layers between amorphous silica and largely crystalline hafnia", "design": {"dopant": "Mg", "codopant": "Nb", "share": 50, "cations": 12}, "added_cations_1e14_per_cm2": {"Mg": 5.44, "Nb": 5.44}, "method": "Learned potentials made this structure. NEP89 quenched the two films, and PET-MAD relaxed them, and then, with every mass set to 25 u, melted the middle of the stack at 5000 K, held it at 3200 K for 4.5 ps, cooled it to 1400 K in 9 ps and then to 100 K, and relaxed it. r²SCAN at 500 eV (PAW, Γ point, dipole correction) then relaxed it for up to 12 steps, towards 0.12 eV/Å. Atoms tagged 0 stayed where the potentials put them, and those tagged 2 moved as one body. The undoped stacks' and crystalline oxides' values were calculated beforehand in the DFT code, with the same PAW files. A threshold shift is the vacuum step of a blank, which is the same stack with a layer of HfO₂, less this stack's. The blank's layer has as many cations as this one. What HSE06 adds to the blank is taken from a blank with eight. No cell was tested for whether bonds still join the silica to the hafnia.", "check_against_measurements": "At this dose the method failed its check. With La, Al and Y, mean shifts from the blank were 0.37 V off, where predicting no shift gives 0.29, though the three came out in the measured order. From the stack with no layer, which wasn't the check's zero, they were 0.20 V off. The measured values were interpolated or scaled from other doses, and the other elements and quantities are unchecked at this one. Measured with Mg alone, in other stacks: −0.2 V (Ritzenthaler et al., ICICDT 2015) and −0.5 V (Sato et al., VLSI Symposium 2008), both at unknown doses. No measured shift was compared for Nb.", "limits": "There is no silicon channel, gate metal or fixed charge, and the layer was put at the interface by hand. The potentials have no explicit long-range electrostatics. PET-MAD's energies favour large dipoles more than r²SCAN's do, so it probably exaggerates differences between layers. The slab's free faces can set its gap. The melt's height is fixed by an assumed volume for each oxide, which the added thickness mostly repeats.", "note": "This is one small glass. Its step scatters from glass to glass by 0.6 to 1.2 V, depending on the layer, so only the mean of many is a prediction. A state's shares are as the DFT code divides it among the atoms, and another division would give other shares.", "zero_of_the_shifts": "The blank only adds HfO₂ to HfO₂, which should shift nothing, yet its vacuum step lies 0.41 ± 0.05 V from that of the stack with no layer, for an unknown cause. So the zero of these shifts is unsure by about that much, and those from the blank were mostly more negative than the measured ones. This layer's mean shift is negative from the blank and positive from the stack with no layer, so the calculation doesn't show which way it moves a threshold.", "threshold_shift_of_all_cells_V": {"mean": -0.16, "standard_error": 0.075, "cells": 128, "mean_from_the_stack_with_no_layer": 0.25}, "r2SCAN": {"vacuum_step_hafnia_less_silica_eV": -2.638, "slab_gap_eV": 2.118, "highest_filled_state_shares": {"O": 0.94, "Si": 0.04, "Hf": 0.0, "Nb": 0.0, "Mg": 0.02}, "lowest_empty_state_shares": {"O": 0.31, "Si": 0.0, "Hf": 0.03, "Nb": 0.65, "Mg": 0.0}, "threshold_shift_V": -0.154, "largest_force_left_eV_per_angstrom": 0.09, "dopants": {"Mg": {"effective_coordination_number": 4.28, "oxygen_bond_angstrom": 2.038, "share_of_its_oxygens_on_Si": 0.36, "share_of_its_oxygens_on_Hf": 0.27}, "Nb": {"effective_coordination_number": 4.66, "oxygen_bond_angstrom": 1.925, "share_of_its_oxygens_on_Si": 0.08, "share_of_its_oxygens_on_Hf": 0.64}}, "Si_O_Si_bridges": 44, "oxygens_on_one_Si": 8, "O_O_bonds": 0}, "structure_from_the_learned_potentials": {"cell_angstrom": [10.5, 10.5, 30.0], "elements": "O O O O O O Si O O O O Si O Si O O O O O O Si Si O O O Si O O Si Si O O Si O O O Si Si O O O Si O Si O Si O O O O O Si Si Si O O Si Si O Si O Si O Si O O O Si O O O Si O Hf Hf O O Hf O Hf Hf O O Hf O O Hf O O O O O Hf Hf Hf O O O O O O Hf O Hf O O O Hf O Hf O Hf Hf Hf O O Hf O O O O O O Hf O O O O O O O O Hf O O O Hf Hf O O Hf Hf O O Nb O O O Mg O Mg O O Nb O O O O O O O O Mg O Nb Nb O Mg Nb O O O Mg Mg Nb O O", "tags": "011100101001001010101011100101000010110010110100011001110010010011011101122211221122222221111111222122221222111221111121211112221121122121222111111111111111111111111111111111111", "positions_angstrom": [[5.513, 0.102, 5.482], [9.725, 0.636, 9.796], [8.802, 0.143, 17.803], [6.262, 7.097, 10.282], [1.048, 9.253, 6.246], [4.401, 6.578, 8.371], [4.331, 3.597, 9.651], [0.268, 1.223, 5.441], [5.702, 0.945, 12.492], [9.171, 1.807, 7.427], [7.974, 6.078, 5.313], [4.414, 1.918, 12.236], [6.774, 4.021, 6.292], [9.333, 6.546, 8.055], [8.191, 0.377, 11.931], [2.059, 8.61, 8.56], [9.519, 8.804, 11.104], [5.366, 3.629, 8.373], [9.311, 6.619, 9.691], [2.837, 3.448, 8.933], [5.129, 7.67, 9.293], [8.251, 4.642, 6.092], [4.37, 4.878, 10.57], [7.95, 6.855, 12.162], [4.379, 3.186, 13.178], [6.03, 10.327, 8.496], [4.247, 4.987, 6.328], [6.417, 0.112, 10.025], [10.263, 1.562, 8.58], [2.502, 8.722, 10.081], [8.074, 7.434, 7.5], [4.642, 2.486, 6.074], [9.298, 1.867, 5.807], [9.106, 3.44, 5.37], [0.34, 0.385, 12.198], [2.879, 0.58, 5.981], [6.643, 10.481, 11.638], [9.469, 3.405, 15.787], [4.71, 0.629, 7.956], [7.489, 8.835, 5.386], [0.304, 9.654, 16.17], [4.408, 0.924, 6.366], [1.8, 7.541, 10.922], [1.805, 0.849, 11.629], [7.22, 0.104, 7.443], [1.392, 6.13, 11.568], [5.75, 8.758, 8.259], [9.016, 5.047, 7.481], [2.831, 7.26, 6.425], [1.62, 2.348, 11.045], [2.12, 10.201, 10.53], [1.318, 0.357, 6.362], [1.547, 7.996, 7.152], [1.52, 3.459, 9.871], [10.371, 6.452, 12.154], [1.271, 4.929, 10.512], [7.268, 7.373, 6.067], [4.265, 6.544, 6.749], [6.363, 8.962, 12.132], [5.257, 3.793, 6.76], [1.049, 0.831, 7.899], [6.379, 7.366, 11.883], [5.643, 7.14, 6.106], [7.098, 10.354, 5.831], [4.503, 2.269, 10.621], [4.087, 8.474, 10.248], [0.276, 7.023, 7.435], [9.586, 10.434, 11.26], [5.279, 6.608, 12.78], [0.194, 3.046, 9.054], [8.124, 0.929, 5.169], [9.258, 7.214, 11.203], [0.64, 10.017, 19.032], [0.449, 1.896, 24.4], [0.45, 7.151, 24.398], [5.702, 3.049, 24.822], [2.34, 2.047, 20.942], [2.141, 3.446, 19.42], [9.204, 8.301, 24.823], [9.201, 9.736, 23.294], [0.584, 0.87, 20.619], [9.39, 10.013, 21.031], [2.195, 8.299, 24.824], [7.449, 7.152, 24.403], [7.449, 0.647, 22.814], [3.949, 0.647, 22.812], [2.2, 4.485, 23.302], [5.7, 8.3, 24.831], [9.2, 5.858, 24.772], [7.566, 8.65, 19.817], [2.646, 3.528, 17.113], [5.724, 7.266, 20.84], [5.569, 8.801, 19.371], [9.489, 8.75, 19.154], [7.496, 0.388, 20.739], [2.695, 8.722, 17.234], [7.453, 3.373, 23.007], [3.95, 5.898, 22.816], [0.453, 5.89, 22.819], [7.32, 5.766, 15.568], [0.451, 3.364, 23.009], [3.949, 7.149, 24.403], [5.697, 0.609, 24.768], [2.199, 9.734, 23.293], [9.892, 4.394, 14.552], [0.45, 8.614, 23.0], [2.202, 5.857, 24.773], [5.701, 4.49, 23.297], [2.147, 9.994, 21.107], [4.157, 1.016, 20.715], [0.733, 2.068, 18.978], [5.699, 9.737, 23.299], [9.204, 4.487, 23.3], [7.575, 6.476, 20.775], [9.434, 7.293, 20.733], [8.885, 4.724, 21.186], [2.371, 8.742, 19.396], [6.509, 0.39, 18.938], [2.198, 3.046, 24.83], [9.294, 4.583, 17.052], [3.95, 3.372, 23.012], [8.722, 1.965, 20.567], [2.173, 4.687, 21.15], [4.054, 6.063, 20.646], [5.802, 4.715, 21.189], [9.199, 0.606, 24.767], [3.951, 8.62, 23.014], [0.449, 0.64, 22.815], [7.33, 5.289, 19.118], [5.982, 1.992, 20.912], [7.449, 5.899, 22.819], [7.164, 2.855, 18.439], [6.971, 4.594, 17.166], [9.2, 3.048, 24.827], [5.698, 5.858, 24.771], [3.899, 2.197, 18.953], [7.45, 1.903, 24.396], [0.64, 6.154, 20.738], [7.449, 8.621, 23.012], [2.198, 0.604, 24.765], [3.949, 1.899, 24.398], [7.357, 3.481, 20.42], [4.005, 7.522, 19.15], [9.068, 7.274, 17.766], [7.325, 1.228, 17.428], [0.55, 4.906, 19.105], [5.616, 9.951, 21.204], [4.966, 8.254, 15.07], [8.885, 6.315, 14.415], [0.117, 6.689, 15.564], [0.32, 0.83, 17.306], [2.242, 8.395, 14.333], [3.638, 4.929, 19.017], [1.396, 8.283, 15.914], [2.328, 5.761, 12.838], [7.905, 8.146, 14.945], [2.298, 7.26, 20.923], [3.036, 0.781, 16.404], [1.876, 6.153, 17.14], [7.896, 2.833, 16.026], [3.1, 0.944, 12.578], [6.087, 8.757, 17.385], [1.314, 5.248, 14.525], [5.646, 0.937, 16.547], [4.01, 2.117, 17.082], [6.497, 7.607, 15.893], [3.353, 5.646, 15.167], [4.318, 9.668, 16.393], [10.474, 6.028, 17.562], [10.493, 2.27, 16.101], [0.687, 7.485, 18.98], [5.127, 3.732, 16.622], [3.748, 7.244, 13.879], [4.263, 4.906, 12.434], [3.713, 5.268, 16.948], [5.418, 6.117, 17.164], [3.951, 10.101, 19.224]]}, "structure_after_r2SCAN": {"cell_angstrom": [10.5, 10.5, 30.0], "elements": "O O O O O O Si O O O O Si O Si O O O O O O Si Si O O O Si O O Si Si O O Si O O O Si Si O O O Si O Si O Si O O O O O Si Si Si O O Si Si O Si O Si O Si O O O Si O O O Si O Hf Hf O O Hf O Hf Hf O O Hf O O Hf O O O O O Hf Hf Hf O O O O O O Hf O Hf O O O Hf O Hf O Hf Hf Hf O O Hf O O O O O O Hf O O O O O O O O Hf O O O Hf Hf O O Hf Hf O O Nb O O O Mg O Mg O O Nb O O O O O O O O Mg O Nb Nb O Mg Nb O O O Mg Mg Nb O O", "tags": "011100101001001010101011100101000010110010110100011001110010010011011101122211221122222221111111222122221222111221111121211112221121122121222111111111111111111111111111111111111", "positions_angstrom": [[5.513, 0.102, 5.482], [9.741, 0.668, 9.816], [9.423, 0.553, 17.628], [6.365, 7.072, 10.166], [1.048, 9.253, 6.246], [4.401, 6.578, 8.371], [4.333, 3.616, 9.647], [0.268, 1.223, 5.441], [5.74, 0.928, 12.494], [9.171, 1.807, 7.427], [7.974, 6.078, 5.313], [4.473, 1.952, 12.263], [6.774, 4.021, 6.292], [9.333, 6.546, 8.055], [8.238, 0.357, 11.941], [2.059, 8.61, 8.56], [9.671, 8.851, 11.047], [5.366, 3.629, 8.373], [9.407, 6.619, 9.677], [2.837, 3.448, 8.933], [5.158, 7.655, 9.272], [8.251, 4.642, 6.092], [4.387, 4.895, 10.569], [8.118, 6.921, 12.053], [4.509, 3.211, 13.245], [6.03, 10.327, 8.496], [4.247, 4.987, 6.328], [6.445, 0.159, 10.01], [10.263, 1.562, 8.58], [2.552, 8.727, 10.066], [8.074, 7.434, 7.5], [4.642, 2.486, 6.074], [9.298, 1.867, 5.807], [9.106, 3.44, 5.37], [0.398, 0.415, 12.219], [2.879, 0.58, 5.981], [6.692, 10.494, 11.605], [10.087, 3.694, 15.597], [4.71, 0.629, 7.956], [7.489, 8.835, 5.386], [0.864, 9.77, 16.21], [4.408, 0.924, 6.366], [1.85, 7.533, 10.881], [1.864, 0.872, 11.639], [7.22, 0.104, 7.443], [1.521, 6.117, 11.548], [5.75, 8.758, 8.259], [9.016, 5.047, 7.481], [2.831, 7.26, 6.425], [1.65, 2.353, 11.039], [2.206, 10.201, 10.571], [1.318, 0.357, 6.362], [1.547, 7.996, 7.152], [1.519, 3.459, 9.865], [10.508, 6.531, 12.167], [1.269, 4.926, 10.511], [7.268, 7.373, 6.067], [4.265, 6.544, 6.749], [6.421, 8.948, 12.027], [5.257, 3.793, 6.76], [1.049, 0.831, 7.899], [6.57, 7.36, 11.739], [5.643, 7.14, 6.106], [7.098, 10.354, 5.831], [4.534, 2.312, 10.659], [4.136, 8.446, 10.263], [0.276, 7.023, 7.435], [9.652, 10.467, 11.27], [5.554, 6.573, 12.68], [0.193, 3.047, 9.057], [8.124, 0.929, 5.169], [9.428, 7.272, 11.143], [1.358, 10.443, 18.763], [1.162, 2.344, 24.093], [1.162, 7.598, 24.091], [6.415, 3.497, 24.514], [3.08, 2.47, 20.645], [2.828, 3.848, 19.136], [9.916, 8.748, 24.516], [9.913, 10.183, 22.987], [1.298, 1.281, 20.337], [10.102, 10.448, 20.735], [2.907, 8.746, 24.517], [8.162, 7.6, 24.096], [8.162, 1.094, 22.506], [4.662, 1.094, 22.504], [2.912, 4.932, 22.994], [6.413, 8.748, 24.524], [9.913, 6.306, 24.465], [8.269, 9.127, 19.523], [3.235, 4.008, 16.763], [6.43, 7.701, 20.523], [6.269, 9.217, 19.046], [10.162, 9.204, 18.766], [8.209, 0.801, 20.426], [3.459, 9.162, 16.941], [8.166, 3.82, 22.7], [4.662, 6.345, 22.509], [1.165, 6.337, 22.512], [8.03, 6.144, 15.327], [1.164, 3.811, 22.702], [4.662, 7.596, 24.096], [6.409, 1.056, 24.461], [2.911, 10.181, 22.986], [10.507, 4.64, 14.357], [1.162, 9.061, 22.693], [2.915, 6.304, 24.466], [6.414, 4.937, 22.99], [2.85, 10.408, 20.822], [4.89, 1.447, 20.377], [1.412, 2.492, 18.718], [6.412, 10.185, 22.992], [9.916, 4.935, 22.993], [8.287, 6.92, 20.473], [10.131, 7.74, 20.42], [9.595, 5.172, 20.885], [3.064, 9.149, 19.108], [7.094, 0.835, 18.68], [2.91, 3.493, 24.522], [9.947, 4.889, 16.853], [4.663, 3.819, 22.705], [9.4, 2.398, 20.271], [2.878, 5.119, 20.852], [4.766, 6.477, 20.34], [6.498, 5.161, 20.899], [9.911, 1.054, 24.46], [4.663, 9.068, 22.707], [1.162, 1.087, 22.508], [7.993, 5.705, 18.838], [6.67, 2.442, 20.627], [8.161, 6.346, 22.512], [7.79, 3.255, 18.177], [7.617, 4.995, 16.916], [9.913, 3.496, 24.519], [6.41, 6.306, 24.464], [4.526, 2.556, 18.546], [8.163, 2.35, 24.089], [1.324, 6.594, 20.433], [8.162, 9.068, 22.705], [2.911, 1.051, 24.458], [4.661, 2.346, 24.09], [8.049, 3.906, 20.134], [4.704, 7.908, 18.835], [9.655, 7.607, 17.526], [7.921, 1.629, 17.168], [1.262, 5.32, 18.828], [6.325, 10.382, 20.906], [5.67, 8.614, 14.805], [9.585, 6.515, 14.102], [0.789, 6.894, 15.388], [0.968, 1.142, 17.077], [2.818, 8.73, 14.139], [4.355, 5.293, 18.731], [2.102, 8.538, 15.771], [2.523, 5.755, 12.742], [8.621, 8.487, 14.603], [2.994, 7.679, 20.608], [3.661, 1.182, 16.022], [2.589, 6.668, 16.95], [8.515, 3.16, 15.793], [3.137, 1.025, 12.612], [6.839, 9.206, 17.072], [1.946, 5.281, 14.512], [6.255, 1.373, 16.265], [4.562, 2.579, 16.665], [7.241, 8.0, 15.603], [3.951, 5.987, 14.925], [5.027, 10.11, 16.043], [11.083, 6.406, 17.308], [11.128, 2.57, 15.895], [1.339, 7.916, 18.655], [5.772, 4.188, 16.383], [4.352, 7.626, 13.723], [4.425, 4.959, 12.444], [4.395, 5.757, 16.716], [6.111, 6.571, 16.88], [4.64, 10.484, 18.95]]}, "run_times": ["melt and quench of 2 cells with the learned potential PET-MAD, 64 runs (177 atoms): 2,523 to 6,088 s each on 4 vCPUs (AMD EPYC, Intel Xeon).", "r²SCAN relaxation, 128 runs (177 atoms): 108 to 919 s each on 16 vCPUs (AMD EPYC, Intel Xeon).", "HSE06 single point, 4 runs (177 atoms): 481 to 632 s each on 16 vCPUs (AMD EPYC)."]}